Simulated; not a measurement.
{"formula": "Y3Al", "space_group": "Pm-3m", "property": "electric field gradients and quadrupole couplings", "method": {"name": "r²SCAN", "program": "dft", "known_error": "In our tests on 74 crystals, none a known magnet or with a U, 83 quadrupole couplings lay typically 10% from the measured ones, but small ones can be far off, and in four salts with nearly degenerate d orbitals Fe's Mössbauer splittings were mostly 1.6 to 3 times too large."}, "notes": ["The gradients are for atoms at rest. Vzz is the tensor's principal value of largest size.", "The gradients are those of the magnetic state, whose order, uneven filling of the orbitals or slight distortion can give a site a gradient or an asymmetry that the structure's symmetry forbids. Where it makes a site's atoms differ, the largest is given.", "The remaining notes are on the crystal's structure and ground state.", "A real form can lie above another if it is made at high pressure or temperature. DFT can also misrank two forms, as r²SCAN puts rutile above anatase, and hcp Co above bcc."], "caution": "The crystal's structure or ground state is in some doubt; see the notes after the results.", "values": {"sites": {"Y": {"Vzz_1e21_V_per_m2": 3.4, "asymmetry": 0.0, "Vzz_axis": "along ⟨100⟩"}, "Al": {"Vzz_1e21_V_per_m2": 0.0}}}, "structure": {"cell": {"a": 4.794}, "sites": [["Y", "3c", 0, 0.5, 0.5], ["Al", "1a", 0, 0, 0]], "relaxed_in": "r²SCAN", "starting_structure": "a calculated one from the Materials Project"}, "ground_state": {"method": "r²SCAN", "program": "dft", "energy_above_hull_meV_per_atom": 64, "magnetic_order": "ferromagnetic"}, "notes_on_the_results": {"notes": ["The remaining notes are on the crystal's structure and ground state.", "Another structure of this formula, one from Alexandria in space group Immm, lies 30 meV per atom below the crystal.", "DFT often gives a metal weak moments that the real one lacks, so this one's may not be real."]}, "run_times": {"this_property": ["r²SCAN single point with electric field gradients (4 atoms, 9,826 k-points, spin-polarised): 30 s on 16 vCPUs (AMD EPYC).", "r²SCAN single point with electric field gradients (4 atoms, 3,456 k-points, spin-polarised): 38 s on 4 vCPUs (AMD EPYC).", "Together these used 11 vCPU-minutes."]}}